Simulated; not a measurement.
{"formula": "Ba4SrAu4", "space_group": "C2/m", "property": "electric field gradients and quadrupole couplings", "method": {"name": "r²SCAN", "program": "dft", "known_error": "These runs use's own PAW data, which differ from the ground state's."}, "notes": ["The gradients are for atoms at rest. Vzz is the tensor's principal value of largest size. A coupling is the size of eQVzz/h, for the isotope's tabulated quadrupole moment Q (Stone, IAEA, INDC(NDS)-0833, 2021). A site's number counts its element's sites in the structure's order.", "Spin–orbit coupling is left out, which can move the gradients at and beside Au. In our tests it moved some heavy elements' by next to nothing, and Bi's in Bi₂Se₃ by over half."], "caution": "Some of these results are doubtful; see the notes after them.", "structure": {"cell": {"a": 15.488, "b": 4.685, "c": 11.437, "beta": 119.89}, "sites": [["Ba", "4i", 0.2013, 0, 0.8094], ["Ba", "4i", 0.3917, 0, 0.6078], ["Sr", "2a", 0, 0, 0], ["Au", "4i", 0.2024, 0, 0.2935], ["Au", "4i", 0.4066, 0, 0.0989]], "relaxed_in": "r²SCAN", "starting_structure": "a calculated one from the Alexandria database"}, "values": {"sites": {"Ba1": {"Vzz_1e21_V_per_m2": 3.35, "asymmetry": 0.02, "isotope": "137Ba", "quadrupole_coupling_size_MHz": 19.1, "highest_NQR_line_MHz": 9.55}, "Ba2": {"Vzz_1e21_V_per_m2": -3.67, "asymmetry": 0.05, "isotope": "137Ba", "quadrupole_coupling_size_MHz": 20.9, "highest_NQR_line_MHz": 10.5}, "Sr": {"Vzz_1e21_V_per_m2": 0.2, "asymmetry": 0.16, "isotope": "87Sr", "quadrupole_coupling_size_MHz": 1.46, "highest_NQR_line_MHz": 0.243}, "Au1": {"Vzz_1e21_V_per_m2": -5.35, "asymmetry": 0.01, "Vzz_axis": "along its bonds to Ba and Sr", "isotope": "197Au", "quadrupole_coupling_size_MHz": 70.8, "highest_NQR_line_MHz": 35.4}, "Au2": {"Vzz_1e21_V_per_m2": 6.23, "asymmetry": 0.04, "Vzz_axis": "towards a neighbouring Ba", "isotope": "197Au", "quadrupole_coupling_size_MHz": 82.4, "highest_NQR_line_MHz": 41.2}}}, "ground_state": {"method": "r²SCAN", "program": "dft", "energy_above_hull_meV_per_atom": 36, "magnetic_order": "none"}, "notes_on_the_results": {"notes": ["By Löwdin's projections in the DFT code, Au1's d orbitals hold 9.71 electrons, and dxy + dx²−y² − (dxz + dyz)/2 − dz² is −0.01, with z along the axis of Vzz; Au2's d orbitals hold 9.73 electrons, and dxy + dx²−y² − (dxz + dyz)/2 − dz² is +0.01, with z along the axis of Vzz. These counts move charge from anions to cations, so they compare only between sites with like neighbours, and to about 0.03 electron. A positive imbalance makes Vzz more positive, but uneven p orbitals, which aren't counted, often outweigh it.", "The gradient at Au1 and Au2 is less sure than the known error says. Those of linear gold(I) were 11 to 38% too small, and those of square-planar gold(III) up to 1.9 mm/s off, most of all where the measured one is near zero.", "At Ba1, Ba2 and Sr, a coarser mesh of k-points may change the gradient by up to a quarter, or by 0.04 × 10²¹ V/m² where it is small."]}, "run_times": {"this_property": ["r²SCAN single point with electric field gradients (9 atoms, 1,152 k-points): 1.9 min on 16 vCPUs (Intel Xeon).", "r²SCAN single point with electric field gradients on a coarser k-mesh as a check (9 atoms, 540 k-points): 76 s on 4 vCPUs (Intel Xeon).", "r²SCAN single point (9 atoms, 288 k-points): 22 s on 16 vCPUs (AMD EPYC).", "Together these used 41 vCPU-minutes."]}}